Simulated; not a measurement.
{"formula": "LaMgGaGe2", "space_group": "P3m1", "property": "relaxed structure and formation energy", "method": {"name": "r²SCAN", "program": "dft", "known_error": "On alloys and other crystals with few anions or none in our tests, it missed measured formation enthalpies by 0.05 eV per atom and volumes by 1.5% on average. Its competing phases and elements may have used any of our builds. Put on one zero, their energies agreed within 0.13 meV per atom in nine of ten, but about one magnetic run in fifty ended in another state."}, "notes": ["A learned potential took the relaxation's first steps, and DFT finished it. No distortion of lower symmetry was looked for, except any that an order of spins or orbitals brings, so the crystal may be unstable against one.", "The hull is built from a list of measured and predicted phases of these elements, in the same method. Most of those were relaxed by a learned potential and then loosely by DFT, which in a few left the potential's cell as it was.", "A label such as Ge1 counts that element's sites, in the structure's order.", "Our list of phases has no other structure of this formula, so none was compared."], "caution": "Some of these results are doubtful; see the notes after them.", "values": {"formation_energy_eV_per_atom": -0.593, "energy_above_hull_meV_per_atom": 29, "cohesive_energy_eV_per_atom": 3.84, "band_gap_eV": 0.0, "states_at_fermi_level_per_eV_per_atom": 0.03, "unenhanced_sommerfeld_coefficient_mJ_per_K2_per_mol_of_atoms": 0.08, "density_g_per_cm3": 5.32, "volume_Å3_per_atom": 23.6, "magnetic_order": "none", "dimensions_of_bonding": 3, "is_polar": true, "nearest_neighbours_Å": {"Ga–Ge": 2.62, "Mg–Ge": 2.64, "La–Ge": 3.09}, "neighbours": {"La": "6 Ge (3 at 3.09 and 3 at 3.12 Å) and 3 Mg at 3.63 Å", "Mg": "4 Ge (3 at 2.64 and 1 at 2.73 Å), 3 Ga at 3.12 Å and 3 La at 3.63 Å", "Ga": "4 Ge (1 at 2.62 and 3 at 2.68 Å) and 3 Mg at 3.12 Å", "Ge1": "3 Ga at 2.68 Å, 1 Mg at 2.73 Å and 3 La at 3.09 Å", "Ge2": "1 Ga at 2.62 Å, 3 Mg at 2.64 Å and 3 La at 3.12 Å"}, "shortest_distances_of_other_pairs_Å": {"La–Ga": 3.69}, "lowest_mixture_of_other_formulas": [{"formula": "LaGaGe", "space_group": "P3m1", "share_of_atoms": 0.6, "formation_energy_eV_per_atom": -0.86, "structure_is_from": "Alexandria"}, {"formula": "Mg2Ge", "space_group": "Fm-3m", "share_of_atoms": 0.3, "formation_energy_eV_per_atom": -0.351, "structure_is_from": "the Materials Project"}, {"formula": "Ge", "share_of_atoms": 0.1}], "energy_above_that_mixture_meV_per_atom": 29}, "structure": {"cell": {"a": 4.365, "c": 7.148}, "sites": [["La", "1a", 0, 0, 0], ["Mg", "1b", "1/3", "2/3", 0.3662], ["Ga", "1c", "2/3", "1/3", 0.6226], ["Ge", "1b", "1/3", "2/3", 0.7488], ["Ge", "1c", "2/3", "1/3", 0.2562]], "relaxed_in": "r²SCAN", "before_relaxation": {"source": "a guess, made by putting other elements into a structure that a learned potential had relaxed, and scaling its cell", "space_group": "P3m1", "cell": {"a": 4.362, "c": 7.128}, "sites": [["La", "1a", 0, 0, 0], ["Mg", "1b", "1/3", "2/3", 0.3631], ["Ga", "1c", "2/3", "1/3", 0.6218], ["Ge", "1b", "1/3", "2/3", 0.7462], ["Ge", "1c", "2/3", "1/3", 0.2523]]}}, "notes_on_the_results": {"notes": ["The states at the Fermi level are averaged over about 0.1 eV. Its bands overlap so little that this average may be what gives it most of them, so they and the Sommerfeld coefficient are only rough.", "The formation energy is relative to double hcp La, hcp Mg, α-Ga and diamond Ge.", "No moments survive from a start with parallel spins.", "It has no gap, as the valence and conduction bands overlap, by at least 0.11 eV.", "Its bands, in r²SCAN, touch or overlap only slightly, and that functional can close a real gap."]}, "run_times": {"relaxation_and_ground_state": ["The learned potential PET-MAD, first guess at the structure, which DFT may not use (5 atoms): 16 s on 4 vCPUs (AMD EPYC).", "r²SCAN single point, 4 runs (5 atoms): from 6 s (320 k-points, light settings) to 13 s (847 k-points) on 4 vCPUs (AMD EPYC), summing to 39 s.", "r²SCAN relaxation (5 atoms, 450 k-points, 6 steps): 20 s on 4 vCPUs (AMD EPYC).", "r²SCAN single point with band energies, 2 runs (5 atoms, 450 k-points): 8 s (bands at 13 k-points) and 19 s (bands at 237 k-points) on 4 vCPUs (AMD EPYC).", "r²SCAN single point with band energies (5 atoms, 450 k-points, bands at 739 k-points): 14 s on 16 vCPUs (AMD EPYC).", "Together these used 11 vCPU-minutes."]}}